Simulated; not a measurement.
{"formula": "BiGaV2S6", "space_group": "P2_1/m", "property": "relaxed structure and formation energy", "method": {"name": "r²SCAN+rVV10", "program": "dft"}, "notes": ["A learned potential took the relaxation's first steps, and DFT finished it. No distortion of lower symmetry was looked for, except any that an order of spins or orbitals brings, so the crystal may be unstable against one.", "The values with spin–orbit coupling rest on a further run, with no atom moved and the spins started along c. All the others leave it out. In our tests on four compounds of Pb, formation energies lay 0.12 eV per atom below measured enthalpies on average without the coupling, and 0.03 below with it.", "The hull is built from a list of measured and predicted phases of these elements, in the same method. Most of those were relaxed by a learned potential and then loosely by DFT, which in a few left the potential's cell as it was.", "In our tests the cohesive energies of 22 transition metals missed by 0.4 eV per atom on average, and a compound carries its elements' errors in proportion.", "Without spin–orbit coupling, which lowers free atoms of Tl, Pb, Bi and Po, the cohesive energy is too high.", "A label such as V1 counts that element's sites, in the structure's order.", "Our list of phases has no other structure of this formula, so none was compared.", "Its gap is called direct or indirect in the zone of the magnetic cell, which is twice as large as the crystal's primitive cell and folds its bands.", "Without spin–orbit coupling, the gap in r²SCAN+rVV10 of a compound of Pb, Bi or Po can be far wider than the real one, as it is in PbTe and Bi₂Te₃.", "r²SCAN+rVV10 can choose the wrong magnetic order, or give one to a crystal that really has none."], "caution": "Some of these results are doubtful; see the notes after them.", "values": {"formation_energy_eV_per_atom": -0.918, "energy_above_hull_meV_per_atom": 38, "cohesive_energy_eV_per_atom": 4.31, "band_gap_eV": 0.3, "gap_is_direct": false, "least_direct_gap_eV": 0.46, "density_g_per_cm3": 4.65, "volume_Å3_per_atom": 20.46, "magnetic_order": "antiferromagnetic", "kind_of_order_is_decided_in_this_method": true, "net_moment_μB_per_formula_unit": 0.0, "formation_energy_with_spin_orbit_eV_per_atom": -0.89, "band_gap_with_spin_orbit_eV": 0.26, "dimensions_of_bonding": 3, "is_polar": false, "nearest_neighbours_Å": {"Ga–S": 2.24, "V–S": 2.29, "Bi–S": 2.6}, "neighbours": {"Bi": "7 S (3 at 2.60 to 2.64 and 4 at 3.19 to 3.23 Å) [BiS₃ trigonal pyramid; 1 more S at 3.49 Å]", "Ga": "4 S (1 at 2.24, 2 at 2.28 and 1 at 2.32 Å) [GaS₄ tetrahedron, angles 98 to 118°]", "V1": "6 S at 2.41 to 2.49 Å [VS₆ octahedron, angles 84 to 98°]", "V2": "6 S at 2.29 to 2.60 Å and 2 V at 3.13 Å [VS₆ octahedron, uneven bonds, angles 83 to 97°]", "S1": "1 V at 2.47 Å and 2 Bi at 2.60 Å", "S2": "2 Ga at 2.28 Å (106° apart) and 1 V at 2.60 Å", "S3": "1 Ga at 2.32 Å and 3 V at 2.48 Å", "S4": "3 V (1 at 2.29 and 2 at 2.43 Å) and 2 Bi at 3.23 Å", "S5": "1 Ga at 2.24 Å and 2 V at 2.41 Å", "S6": "2 V at 2.49 Å and 3 Bi (1 at 2.64 and 2 at 3.19 Å)"}, "shortest_distances_of_other_pairs_Å": {"Ga–V": 3.37, "Bi–Bi": 3.64, "Ga–Ga": 3.64, "Bi–V": 3.71}, "lowest_mixture_of_other_formulas": [{"formula": "GaV4S8", "space_group": "F-43m", "share_of_atoms": 0.535, "formation_energy_eV_per_atom": -1.156, "structure_is_from": "the Materials Project"}, {"formula": "BiGa2S4", "space_group": "P4/nnc", "share_of_atoms": 0.206, "formation_energy_eV_per_atom": -0.718, "structure_is_from": "the Materials Project"}, {"formula": "Bi2S3", "space_group": "Pnma", "share_of_atoms": 0.176, "formation_energy_eV_per_atom": -0.454, "structure_is_from": "the Materials Project"}, {"formula": "V3S4", "space_group": "C2/m", "share_of_atoms": 0.082, "formation_energy_eV_per_atom": -1.323, "structure_is_from": "the Materials Project"}], "energy_above_that_mixture_meV_per_atom": 38}, "structure": {"cell": {"a": 10.859, "b": 3.637, "c": 11.417, "beta": 114.87}, "sites": [["Bi", "2e", 0.0773, 0.25, 0.3565], ["Ga", "2e", 0.658, 0.25, 0.895], ["V", "2e", 0.2509, 0.25, 0.7668], ["V", "2e", 0.4633, 0.25, 0.3785], ["S", "2e", 0.0495, 0.25, 0.8152], ["S", "2e", 0.25, 0.25, 0.1589], ["S", "2e", 0.4513, 0.25, 0.7155], ["S", "2e", 0.6539, 0.25, 0.5696], ["S", "2e", 0.6451, 0.25, 0.0859], ["S", "2e", 0.8537, 0.25, 0.3943]], "relaxed_in": "r²SCAN+rVV10", "before_relaxation": {"source": "a calculated one from the Open Quantum Materials Database", "space_group": "P2_1/m", "cell": {"a": 10.973, "b": 3.66, "c": 11.485, "beta": 114.83}, "sites": [["Bi", "2e", 0.0771, 0.25, 0.3622], ["Ga", "2e", 0.6557, 0.25, 0.8943], ["V", "2e", 0.2521, 0.25, 0.7663], ["V", "2e", 0.4639, 0.25, 0.3785], ["S", "2e", 0.05, 0.25, 0.8099], ["S", "2e", 0.254, 0.25, 0.162], ["S", "2e", 0.4497, 0.25, 0.7138], ["S", "2e", 0.651, 0.25, 0.5702], ["S", "2e", 0.652, 0.25, 0.0902], ["S", "2e", 0.8515, 0.25, 0.3933]]}}, "notes_on_the_results": {"notes": ["Through its 7 S, Bi shares faces with 2 Bi, edges with 2 Bi and 4 V, and corners with 6 V. Through its 4 S, Ga shares edges with 2 V, and corners with 2 Ga (Ga–S–Ga 106°) and 3 V. Through its 6 S, V1 shares edges with 3 Bi and 2 V, and corners with 2 Bi, 3 Ga and 2 V (V–S–V 129°). Through its 6 S, V2 shares edges with 1 Bi, 2 Ga and 4 V, and corners with 4 Bi and 2 V (V–S–V 129°).", "The strongest bonds, judged by their lengths, form layers, but the longer bonds between those, of which the shortest is Bi–S at 3.19 Å, add up to enough for the network to count as three-dimensional. They wouldn't if all were about 0.1 Å longer, so calling it three-dimensional says little about how firmly the layers hold.", "The formation energy is relative to rhombohedral Bi, α-Ga, bcc V and orthorhombic S₈.", "Spin–orbit coupling changes the gap by at most a third, and on average narrows the direct gaps by under a third of the least one, so the bands are taken not to be inverted by it. Its band edges weren't searched for again with spin–orbit coupling, so its gap with that may be too wide."], "on_the_method": {"known_error": "On compounds with a large volume per atom in our tests, it missed measured formation enthalpies by 0.06 eV per atom and volumes by 1.7% on average. Its competing phases and elements may have used any of our builds. Put on one zero, their energies agreed within 0.13 meV per atom in nine of ten, but about one magnetic run in fifty ended in another state."}}, "run_times": {"relaxation_and_ground_state": ["The learned potential PET-OMat, first guess at the structure, which DFT may not use (20 atoms): 10 s on 4 vCPUs (AMD EPYC).", "r²SCAN+rVV10 single point, 29 runs (spin-polarised): from 9 s (20 atoms, 40 k-points, light settings) to 34 s (40 atoms, 20 k-points, light settings) on 16 vCPUs (AMD EPYC), summing to 7.5 min.", "r²SCAN+rVV10 single point (20 atoms, 36 k-points, light settings): 14 s on 4 vCPUs (AMD EPYC).", "r²SCAN+rVV10 relaxation, 4 runs (spin-polarised): from 23 s (20 atoms, 90 k-points, 2 steps) to 52 s (40 atoms, 60 k-points, 5 steps) on 16 vCPUs (AMD EPYC), summing to 2.4 min.", "r²SCAN+rVV10 single point with band energies, 3 runs (40 atoms, spin-polarised): from 23 s (16 k-points, bands at 13 k-points) to 98 s (60 k-points, bands at 65 k-points) on 16 vCPUs (AMD EPYC), summing to 3.0 min.", "r²SCAN+rVV10+SOC single point with band energies (40 atoms, 16 k-points, bands at 13 k-points): 72 s on 16 vCPUs (AMD EPYC).", "Together these used 3.8 vCPU-hours."]}}